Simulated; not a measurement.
{"formula": "Ba2CdBiP", "space_group": "P2_1/m", "property": "Bader charges", "method": {"name": "r²SCAN+rVV10, with Bader's analysis of the density", "program": "our DFT code", "known_error": "In our tests on over 100 crystals, our DFT code's and VASP's mean charges of an element differed by 0.01 e in the median, and by about 0.3 e at most, in perchlorates, where our DFT code's match a calculation with all the electrons."}, "notes": ["A Bader charge is not an oxidation state: in a salt it's usually smaller, and in an alloy it also counts how the atoms share the space.", "Our own script averages the atoms' charges, and gives any maximum of the density on a bond between two like atoms of a non-metal or metalloid to those atoms.", "The values leave out spin–orbit coupling.", "The remaining notes are on the crystal's structure and ground state.", "Without spin–orbit coupling, the gap in r²SCAN+rVV10 of a compound of Pb, Bi or Po can be far wider than the real one, as it is in PbTe and Bi₂Te₃.", "With spin–orbit coupling a gap in r²SCAN+rVV10 is usually too narrow, so it needn't be nearer the real one than the gap without."], "structure": {"cell": {"a": 8.071, "b": 4.766, "c": 9.844, "beta": 105.96}, "sites": [["Ba", "2e", 0.1803, 0.25, 0.391], ["Ba", "2e", 0.227, 0.25, 0.9716], ["Cd", "2e", 0.5221, 0.25, 0.7315], ["Bi", "2e", 0.69, 0.25, 0.3047], ["P", "2e", 0.8391, 0.25, 0.8259]], "relaxed_in": "r²SCAN+rVV10", "starting_structure": "a calculated one from the Alexandria database"}, "values": {"mean_charges_e": {"Ba": 1.33, "Cd": 0.08, "Bi": -1.19, "P": -1.55}, "mean_basin_volumes_Å3": {"Ba": 31.0, "Cd": 28.4, "Bi": 54.4, "P": 37.2}}, "ground_state": {"method": "r²SCAN+rVV10", "program": "our DFT code", "energy_above_hull_meV_per_atom": 18, "magnetic_order": "none"}, "run_times": {"this_property": ["Our DFT code, r²SCAN+rVV10 single point with Bader charges (10 atoms, 120 k-points): 13 s on 16 vCPUs (Intel Xeon)."]}}